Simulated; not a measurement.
{"title": "Ag dissolved in PtAl₂", "series": ["Ag in intermetallic compounds, on a host atom's site", "Guests in PtAl₂, on the Al site", "Guests in PtAl₂, on the Pt site"], "method": "Plane-wave PAW DFT in our DFT code, in a neutral periodic cell of the ideal crystal, of fixed size, at 0 K, with no zero-point energy or spin–orbit coupling. The learned potential PET-OMat-S 1.0 proposed starting structures, and gives none of the values. r²SCAN relaxed them with quicker settings: a 2×2×2 k-mesh, a smearing of 0.2 eV, coarser grids, larger cores for a host's late metals, and plane waves that fade out around 390 eV. r²SCAN's energies are single points at those structures, on a 6×6×6 mesh (interpolated from a coarser one) with that cutoff at 570 eV and a search for lower electronic and magnetic states, and are extrapolated from a smearing of 0.1 eV to none. PBEsol, RPBE and optB86b-vdW gave single points on the coarse mesh, with spin only where r²SCAN has moments and with those structures stretched to each one's own lattice, and take r²SCAN's correction for the mesh.", "definitions": "A solution energy is that of putting one guest atom in the crystal, and is positive where that costs energy. The guest comes from face-centred cubic Ag. A removed host atom goes to a reservoir at either of two limits. Each is where the host meets that pure element (face-centred cubic Pt; face-centred cubic Al) or, if that comes first, where the other element's vacancies cost nothing. Each method has its own limits, which are named as in r²SCAN. These are outer bounds, which ignore antisites, the host's other compounds and any that the guest would form. A relaxation volume is by how much the defect would swell a free crystal, from the cell's pressure. The strain energy is roughly what that swelling would take off the solution energy, and hasn't been taken off. A route's highest saddle includes the making of any vacancy, and so is its activation energy in equilibrium, along its easiest direction. Routes and sites that aren't listed aren't compared, and may be lower.", "known_errors": "These solution energies haven't been checked against measurements. In compounds, activation energies were on average 51% off the measured ones, and 9 of 10 were too high. That misses our mark for the values. In tests, a final mesh 1.6 times as dense moved 9 solution energies by 0.03 eV on average (0.9% of their size, and 0.06 eV at most). Cells of twice the size moved 15 solution energies by 0.05 eV on average (1.4% of their size, and 0.19 eV at most). VASP in our DFT code's place moved 9 solution energies by 0.01 eV on average (0.3% of their size, and 0.03 eV at most).", "host": {"name": "PtAl₂", "structure": "fluorite", "space_group": "Fm-3m (225)", "r²SCAN lattice constants, Å": [5.906, 5.906, 5.906], "r²SCAN bulk modulus, GPa": 141, "supercell": "96 sites, at least 11.81 Å from their images", "formation energy, eV per atom": {"r²SCAN": -0.97, "PBEsol": -0.87, "RPBE": -0.88, "optB86b-vdW": -0.88}, "r²SCAN mean Bader charges, e": {"Pt": -4.03, "Al": 2.02}, "r²SCAN chemical potentials, in eV from the pure elements'": {"Pt-rich": {"Pt": 0.0, "Al": -1.45}, "Al-rich": {"Pt": -2.9, "Al": 0.0}}}, "sites": {"on the Pt site": {"solution energy, eV": {"against pure Pt": {"r²SCAN": 2.79, "PBEsol": 2.41, "RPBE": 2.58, "optB86b-vdW": 2.51}, "Pt-rich": {"r²SCAN": 2.79, "PBEsol": 2.41, "RPBE": 2.58, "optB86b-vdW": 2.51}, "Al-rich": {"r²SCAN": -0.11, "PBEsol": -0.18, "RPBE": -0.06, "optB86b-vdW": -0.14}}, "agreement": "r²SCAN, PBEsol, RPBE and optB86b-vdW put its value against pure Pt from 2.41 to 2.79 eV, a spread of 14% of r²SCAN's value.", "in r²SCAN": {"guest's nearest atoms' distances, Å": {"Al": [2.64, 2.64, 2.64, 2.64, 2.64, 2.64, 2.64, 2.64]}, "guest's Bader charge, e": -2.6, "guest's Bader volume, Å³": 32.2, "guest's moment, μB": 0.0, "relaxation volume, Å³": 4.2, "those distances in the perfect crystal, Å": {"Al": [2.56, 2.56, 2.56, 2.56, 2.56, 2.56, 2.56, 2.56]}, "guest's distance from the site, Å": 0.0, "largest move of a host atom, Å": 0.08, "strain energy of the fixed cell, eV": 0.0, "atoms around the guest (x y z from it, Å)": "Al 1.52 1.52 1.52; Al -1.52 1.52 1.52; Al 1.52 1.52 -1.52; Al -1.52 1.52 -1.52; Al -1.52 -1.52 1.52; Al 1.52 -1.52 -1.52; Al 1.52 -1.52 1.52; Al -1.52 -1.52 -1.52"}}, "on the Al site": {"solution energy, eV": {"against pure Al": {"r²SCAN": 1.74, "PBEsol": 1.58, "RPBE": 1.52, "optB86b-vdW": 1.58}, "Pt-rich": {"r²SCAN": 0.29, "PBEsol": 0.28, "RPBE": 0.2, "optB86b-vdW": 0.26}, "Al-rich": {"r²SCAN": 1.74, "PBEsol": 1.58, "RPBE": 1.52, "optB86b-vdW": 1.58}}, "agreement": "r²SCAN, PBEsol, RPBE and optB86b-vdW put its value against pure Al from 1.52 to 1.74 eV, a spread of 13% of r²SCAN's value.", "in r²SCAN": {"guest's nearest atoms' distances, Å": {"Pt": [2.68, 2.68, 2.68, 2.69], "Al": [2.94, 2.94, 2.94, 2.94, 2.94, 2.94]}, "guest's Bader charge, e": -0.12, "guest's Bader volume, Å³": 19.1, "guest's moment, μB": 0.0, "relaxation volume, Å³": 3.8, "those distances in the perfect crystal, Å": {"Pt": [2.56, 2.56, 2.56, 2.56], "Al": [2.95, 2.95, 2.95, 2.95, 2.95, 2.95]}, "guest's distance from the site, Å": 0.0, "largest move of a host atom, Å": 0.13, "strain energy of the fixed cell, eV": 0.0, "atoms around the guest (x y z from it, Å)": "Pt 1.55 -1.55 -1.55; Pt 1.55 1.55 1.55; Pt -1.55 1.55 -1.55; Pt -1.55 -1.55 1.55; Al 0.00 0.00 -2.94; Al -2.94 0.00 0.00; Al 0.00 2.94 0.00; Al 0.00 -2.94 0.00; Al 2.94 0.00 0.00; Al 0.00 0.00 2.94"}}}, "compared": {"Pt-rich": {"lowest of these sites": {"r²SCAN": "Al site", "PBEsol": "Al site", "RPBE": "Al site", "optB86b-vdW": "Al site"}, "each route's highest saddle over the guest on its lowest site, eV": {"by Al vacancies": {"r²SCAN": 1.98, "PBEsol": 2.09, "RPBE": 1.64, "optB86b-vdW": 1.87}}}, "Al-rich": {"lowest of these sites": {"r²SCAN": "Pt site", "PBEsol": "Pt site", "RPBE": "Pt site", "optB86b-vdW": "Pt site"}, "each route's highest saddle over the guest on its lowest site, eV": {"by Al vacancies": {"r²SCAN": 5.28, "PBEsol": 5.15, "RPBE": 4.54, "optB86b-vdW": 4.92}}}}, "run_times": ["r²SCAN relaxation of the perfect supercell, in our DFT code (96 atoms): 54 s on 16 vCPUs (Intel Xeon).", "r²SCAN single points at the full cutoff, on the fine mesh with a search for lower electronic states, and on the coarse mesh, in our DFT code, 3 runs (96 atoms): 26 to 28 s each on one H100.", "single points in PBEsol, RPBE, optB86b-vdW, in our DFT code, 3 runs (96 atoms): 10 to 12 s each on one H100.", "relaxations of a reference crystal or molecule in each functional, in our DFT code, 8 runs (1 to 3 atoms): 6 to 28 s each on 8 vCPUs (AMD EPYC, Intel Xeon).", "a search for single sites' forms with the learned potential PET-OMat-S 1.0, which only proposes structures, 2 runs (96 atoms): 55 to 64 s each on 4 vCPUs (Intel Xeon).", "r²SCAN relaxations of one site, in our DFT code, 2 runs (96 atoms): 37 to 38 s each on 8 vCPUs (AMD EPYC 9755)."]}